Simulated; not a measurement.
{"formula": "MgHg2S3", "space_group": "Cmc2_1", "property": "effective masses", "method": {"name": "r²SCAN+rVV10 without spin–orbit coupling or phonons, as the bare bands' conductivity masses, averaged over each edge's carriers at 300 K", "program": "The DFT code and BoltzTraP2 26.3.1", "known_error": "In our tests against HSE06 with spin–orbit coupling, r²SCAN's mean masses were 8% off for the electrons of 12 semiconductors and 13% off for the holes of nine, which were mostly too light."}, "notes": ["A carrier's mass is the harmonic mean over directions.", "The distance to the next band is the least at one k-point, among the states within 0.1 eV of the edge.", "The remaining notes are on the crystal's structure and ground state.", "Without spin–orbit coupling, a narrow gap in r²SCAN+rVV10 of a compound of Sb, Te, Hg or Tl can be too wide as well as too narrow."], "values": {"electron_mass_mₑ": 0.16, "electron_masses_by_direction_mₑ": {"along c": 0.16, "along b": 0.16, "along a": 0.17}, "electron_density_of_states_mass_mₑ": 0.15, "effective_density_of_conduction_states_at_300_K_per_cm3": 1.5e+18, "conduction_bottom_at": "Γ", "distance_to_the_next_conduction_band_eV": 1.34, "hole_mass_mₑ": 1.2, "hole_masses_by_direction_mₑ": {"along b": 1.0, "along a": 1.1, "along c": 1.7}, "hole_density_of_states_mass_mₑ": 1.8, "effective_density_of_valence_states_at_300_K_per_cm3": 5.9e+19, "valence_top_at": "Γ", "distance_to_the_next_valence_band_eV": 0.0}, "structure": {"cell": {"a": 12.297, "b": 7.113, "c": 6.719}, "sites": [["Mg", "4a", 0, 0.1656, 0], ["Hg", "8b", 0.1652, 0.3282, 0.4989], ["S", "4a", 0, 0.1514, 0.3625], ["S", "8b", 0.1608, 0.3306, 0.8799]], "relaxed_in": "r²SCAN+rVV10", "starting_structure": "a calculated one from the Alexandria database"}, "ground_state": {"method": "r²SCAN+rVV10", "program": "dft", "energy_above_hull_meV_per_atom": 53, "magnetic_order": "none"}, "notes_on_the_results": {"notes": ["Two bands meet at the valence top."]}, "run_times": {"this_property": ["r²SCAN+rVV10 single point with band energies, 6 runs (12 atoms, 36 k-points): from 8 s (bands at 40 k-points) to 45 s (bands at 92 k-points) on 16 vCPUs, summing to 1.9 min.", "BoltzTraP2, band interpolation and Boltzmann transport (12 atoms, 5 bands, 343 irreducible k-points): 11 s on 4 vCPUs (Intel Xeon).", "Together these used 32 vCPU-minutes."]}}